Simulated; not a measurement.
{"formula": "K2MgH4", "space_group": "I4/mmm", "property": "point defect", "of": {"defect": "Mn on Mg's site"}, "method": {"name": "DD-RSH-CAM supercell at one k-point, with the atoms held where r²SCAN left them after a search in PBEsol, and corrected for its size", "program": "VASP 6.6.1, with our DFT code for the band gap and the permittivities, and pydefect 0.10.1 for the correction", "known_error": "Only four levels of V to Ni in semiconductors were checked, which were 0.5 eV from measured ones on average and up to 1.2."}, "notes": ["Charges from +3 to −3 were calculated, in a supercell of 63 atoms whose images lie 10.9 Å apart. There, at one mean-value k-point, away from Γ, VASP relaxed 42 defect structures with PBEsol, and then, with r²SCAN, the best at each charge that the defect held. A relaxation stops, often at its first step in the second functional, once it is predicted to gain under 4 meV more in the first or 8 meV in the second, and that gain is counted. One that runs out of steps may have up to 50 meV left. The size correction (after Kumagai and Oba) uses a static permittivity of 6.4 to 7.6 by axis.", "VASP then ran DD-RSH-CAM on six of the defect's structures and on the perfect cell, with the atoms held. Those are the states that were stable in r²SCAN or might become so, with any other spin that lay lowest in PBEsol but that neither of the two could hold, and the hybrid hasn't tested any other charge. The valence-band top is the perfect cell's highest level, moved by r²SCAN's step from its k-point to the true top, and the gap of 6.1 eV is DD-RSH-CAM's by our DFT code. DD-RSH-CAM's share of exact exchange falls from 100% at short range to 34% at long range, which is the inverse of the crystal's electronic permittivity, and is half way between at 0.4 Å.", "Where Mn has a partly filled d or f shell, its levels are less sure, since its structures and spins come from semilocal functionals, and a hybrid too can misplace such a shell.", "Only the nearest neighbours are listed, so longer bonds may be left out.", "The remaining notes are on the crystal's structure and ground state.", "The gap in r²SCAN is typically 20 to 30% too narrow, by our tests."], "caution": "Some of these results are doubtful; see the notes after them.", "structure": {"cell": {"a": 4.009, "c": 13.529}, "sites": [["K", "4e", 0, 0, 0.3558], ["Mg", "2a", 0, 0, 0], ["H", "4c", 0, 0.5, 0], ["H", "4e", 0, 0, 0.1479]], "relaxed_in": "r²SCAN", "starting_structure": "a measured one, of the deuterated compound, from the Crystallography Open Database"}, "values": {"host_band_gap_eV": 6.11, "stable_charges": [3, 0], "transition_levels": [{"charges": "+3/0", "above_valence_band_eV": 1.06, "below_conduction_band_eV": 5.05}]}, "ground_state": {"method": "r²SCAN", "program": "our DFT code", "energy_above_hull_meV_per_atom": 0, "magnetic_order": "none"}, "notes_on_the_results": {"notes": ["As the Fermi level rises through the gap, the defect's charge goes from +3 to 0. (+3/0) lies 1.06 eV above the valence-band top and 5.05 eV below the conduction-band bottom. It takes more than one electron at once (negative U), and there the charge +2 lies 1.29 eV higher and +1 lies 0.73 eV higher. No negative state was found to be stable in the gap.", "Counting from the valence-band top, the study from r²SCAN's energies, in HSE06's gap of 4.5 eV, has (+3/+1) at 0.82 eV; (+1/0) at 1.85 eV; (0/−1) at 4.48 eV. That puts (+3/+1) 3.69 eV, (+1/0) 2.66 eV and (0/−1) 0.03 eV below HSE06's conduction-band bottom.", "At a charge of +3, with two unpaired electrons and 82% of the atoms' spin on one Mn, it has 7 H at 1.57 to 1.66 Å, where Mg had 6 H at 2.00 Å, and lies 0.4 Å off the site, and one H atom has moved 2.5 Å towards the defect's site. At a charge of 0, with five unpaired electrons and 97% of the atoms' spin on one Mn, it has 6 H at 1.93 to 1.96 Å, where Mg had 6 H at 2.00 Å.", "In DD-RSH-CAM some of the charge is in a band at a charge of −1 and −2, so those are left out.", "These further numbers aren't settled. A state at a charge of −1 isn't counted, since some of the charge is in a band. If it is counted, then by DD-RSH-CAM's own states, at +3, +2, +1, 0, −1 and −2, (0/−1) lies 0.21 eV below the conduction-band bottom. The energy of so spread an electron depends on the cell. At its one k-point, the perfect crystal's lowest empty level lies 0.29 eV above the conduction-band bottom, and the electron gains up to 0.60 eV by exchange with itself.", "In r²SCAN another spin lay about as low at a charge of +1. The hybrid may not have been run with that spin, so such a charge may be more stable than it seems here."]}, "run_times": {"this_property": ["Our DFT code, r²SCAN DFPT permittivity and Born charges with their ground state (7 atoms, 100 k-points, further k-points of its own for the field's response): 11 s on 4 vCPUs (AMD EPYC).", "Our DFT code, RPA@r²SCAN dielectric matrix at one q-point with its ground state (7 atoms, 9 k-points, 976 empty bands, 150 eV screening cutoff): 8 s on 16 vCPUs (AMD EPYC).", "Our DFT code, DD-RSH-CAM single point (7 atoms, 75 k-points): 13 s on 16 vCPUs (Intel Xeon).", "Our DFT code, DD-RSH-CAM's screened stand-in single point with band energies (7 atoms, 75 k-points, bands at 5 k-points): 23 s on 16 vCPUs (AMD EPYC).", "Our DFT code, r²SCAN single point (7 atoms, 100 k-points): 4 s on 4 vCPUs (AMD EPYC).", "Our DFT code, HSE06 single point with band energies (7 atoms, 75 k-points, bands at 5 k-points): 17 s on 16 vCPUs (AMD EPYC).", "Our DFT code, r²SCAN single point with band energies (7 atoms, 147 k-points, bands at 4 k-points): 4 s on 4 vCPUs (AMD EPYC).", "Our DFT code, r²SCAN DFPT Γ-point phonons, permittivity and Born charges with their ground state (7 atoms, 100 k-points, further k-points of its own for the field's response): 17 s on 4 vCPUs (AMD EPYC).", "pydefect, finite-size charge corrections, 49 runs: 2 to 4 s each on 4 vCPUs, summing to 2.0 min.", "Its runs, timed or not, include those on the perfect crystal, and the semilocal search for the defect's structures."]}}